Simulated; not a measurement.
{"subject": "a clean grain boundary", "material": "W (bcc)", "boundary": "Σ87 (11 -7 2)[11-2] symmetric tilt boundary", "method": "Plane-wave PAW DFT in our DFT code, at 0 K, without vibrations or spin–orbit coupling. The cell is a periodic bicrystal of 108 atoms, with two equivalent boundaries about 13 Å apart. r²SCAN relaxed its atoms (to 0.01 eV/Å, from a shaken start in place of the program's test for saddles) and its third vector, with the other two held at r²SCAN's bulk lattice. The boundary's energy is the bicrystal's excess over the perfect crystal, on the same k-points in the plane. The work of separation is the energy to part one boundary into two faces in the same repeat, so it has no plastic work and no larger reconstruction. The faces are as the cut leaves them, and may keep part of the boundary. r²SCAN relaxed the faces on a coarser mesh, and their energy is on the bicrystal's. The values in PBEsol and RPBE are single points on r²SCAN's structures, scaled evenly to each method's own bulk volume. The bicrystal's mesh has 54 k-points, a Gaussian smearing of 0.15 eV is extrapolated to none, and the smooth cutoff's middle is 450 eV in r²SCAN, 450 eV in PBEsol and 450 eV in RPBE. The search for lower electronic states was on for these energies.", "search": "Potentials only proposed the structures. 7,101 trials, many with annealing, varied the grains' slide and the boundary's number of atoms, in repeats of up to 2 coincidence cells. Most ran on the learned potential NEP89, and the learned potential PET-MAD ranked the best. The first two searches, which were independent, ended on the same energy. r²SCAN relaxed 4 candidates, and this is the lowest that ended soundly, or the simplest within 0.003 J/m² plus 0.7% of it. The cut is the weakest that the potential found among 102 flat and wavy ones, with the two weakest compared in r²SCAN.", "lab_check": "This sort missed its lab check, of clean boundaries in metals. The median of three of our higher-energy boundaries stood for a polycrystal. The energies were measured hot, and ours are at 0 K. Works of separation are unchecked.", "our_tests": "These are of samples from all our crystals. Of 62 boundaries searched again, about three times as long and from other seeds, 4 fell by 3 to 5% in energy and no other by over 1%. In 30, grains 1.7 times as thick changed the energy by 1.3% on average (at most 6.5%), and the excess volume by 0.03 Å (10% of its mean). Relaxing 13 again, with no symmetry and the program's own tolerances and test for saddles, left 12 within 0.5%, while one grain of the other transformed. On six, VASP's r²SCAN was within 3% of our DFT code's in the work of separation, and in the energy within 4%, or 0.003 J/m² for a twin of 0.02.", "geometry": {"relation": "The upper grain is the lower one turned by 180° about the boundary's normal.", "disorientation_deg": 30.4, "lower_grain's_directions": {"x": "[11-2]", "y": "[243]"}, "r²SCAN_lattice_constants_A": [3.169, 3.169, 3.169], "in_series": ["symmetric tilt about [11-2], at 30.4° (the tilt angle, which is 0° on (1-10))"]}, "boundary_energy_J_m2": {"r²SCAN": 2.888, "PBEsol": 2.782, "RPBE": 2.579}, "work_of_separation_J_m2": {"r²SCAN": 4.92, "PBEsol": 5.11, "RPBE": 4.26}, "agreement": "The methods agree on the sign of the boundary's energy, and span 11% of r²SCAN's value. The methods agree on the sign of the work of separation, and span 17% of r²SCAN's value.", "r²SCAN_plain_faces": {"about": "r²SCAN relaxed the perfect crystal's slab, 14 Å thick or more and in its smallest repeat, at the flat cut on this plane that the potential found weakest. Where the grains' planes differ, it's the mean of their two slabs. The work to those faces is the work of that cleaving less the boundary's energy.", "work_of_cleaving_the_perfect_crystal_J_m2": 7.79, "work_of_separation_to_those_faces_J_m2": 4.9}, "r²SCAN_form": {"about": "A bond joins atoms within 3.83 Å. An atom is disturbed if its nearest shells, of twelve or more atoms, lie, as a root mean square, over a tenth of the shortest bond from their places in either grain. A hole's radius is the distance from its middle to the nearest nucleus. Counts are for one boundary.", "excess_volume_A3_per_A2": 0.36, "repeat_in_coincidence_cells": 1, "repeat's_area_A2": 66.2, "the_boundary's_plane_is": "a glide plane", "disturbed_atoms_per_nm2": 33.2, "net_bonds_missing_per_nm2": 12.1, "bonds_cut_in_separation_per_nm2": 51.3, "shortest_distances_A": {"bicrystal": {"W–W": 2.43}, "bulk": {"W–W": 2.74}}, "roomiest_hole's_radius_A": {"bicrystal": 2.23, "bulk": 1.77}}, "r²SCAN_sites": {"about": "The 12 most disturbed of the boundary's unlike sites, and then the bulk's.", "columns": ["element", "height_over_the_boundary_A", "in_each_repeat", "bonds", "shortest_bond_A", "mean_bond_A", "voronoi_volume_A3", "bader_charge_e"], "rows": [["W", 0.56, 2, 12, 2.43, 2.9, 16.1, -0.18], ["W", 0.61, 2, 12, 2.57, 2.91, 16.7, -0.18], ["W", 0.67, 2, 14, 2.67, 3.03, 17.8, 0.08], ["W", 1.08, 2, 14, 2.69, 3.08, 18.7, 0.08], ["W", 0.96, 2, 15, 2.67, 3.07, 17.7, 0.11], ["W", 1.69, 2, 13, 2.43, 2.95, 16.0, -0.13], ["W", 1.77, 2, 13, 2.57, 2.96, 16.9, -0.03], ["W", 2.44, 2, 13, 2.6, 2.96, 17.1, 0.0], ["W", 1.91, 2, 13, 2.74, 2.95, 17.5, 0.09], ["W", 2.75, 2, 13, 2.61, 2.89, 15.9, -0.07], ["W", 2.28, 2, 14, 2.53, 2.98, 16.5, 0.04], ["W", 3.17, 2, 14, 2.72, 2.93, 16.2, 0.03], ["W", "bulk", null, 14, 2.74, 2.93, 15.9, 0.0]]}, "r²SCAN_other_forms": [{"repeat_in_coincidence_cells": 1, "boundary_energy_J_m2": 2.941, "excess_volume_A3_per_A2": 0.34}, {"repeat_in_coincidence_cells": 1, "boundary_energy_J_m2": 2.971, "excess_volume_A3_per_A2": 0.34}], "r²SCAN_structure": {"about": "The relaxed bicrystal, in Cartesian Å. One boundary lies at z = 13.33, and the other at about 0.", "cell": [[7.762, 0.0, 0.0], [-3.881, 8.533, 0.0], [0.0, 0.0, 26.666]], "atoms": ["W 4.30 4.23 0.56", "W -0.79 5.17 0.61", "W 1.78 6.01 0.67", "W 4.25 6.97 0.96", "W -0.98 7.86 1.08", "W 5.36 0.27 1.69", "W 0.22 1.11 1.77", "W 2.83 1.99 1.91", "W 5.54 2.86 2.28", "W 0.38 3.74 2.44", "W 2.92 4.62 2.75", "W -2.22 5.54 2.95", "W 0.35 6.41 3.17", "W 2.93 7.26 3.42", "W -2.26 8.16 3.61", "W 4.16 0.51 3.93", "W 6.80 1.40 4.17", "W 1.62 2.28 4.38", "W 4.21 3.17 4.64", "W -0.96 4.05 4.87", "W 1.62 4.93 5.10", "W 4.22 5.82 5.34", "W -0.96 6.70 5.59", "W 1.62 7.58 5.84", "W -3.56 8.45 6.06", "W 2.90 0.80 6.30", "W 5.50 1.69 6.55", "W 0.33 2.58 6.79", "W 2.92 3.46 7.03", "W 5.50 4.35 7.27", "W 0.32 5.22 7.50", "W 2.90 6.10 7.75", "W -2.28 6.98 7.99", "W 0.32 7.87 8.23", "W 6.78 0.21 8.47", "W 1.61 1.10 8.70", "W 4.20 1.98 8.95", "W -0.98 2.87 9.17", "W 1.66 3.76 9.40", "W 4.20 4.64 9.72", "W -0.98 5.53 9.92", "W 1.60 6.39 10.17", "W 4.16 7.26 10.38", "W -0.98 8.18 10.59", "W 5.44 0.52 10.90", "W 0.28 1.40 11.05", "W 2.99 2.28 11.42", "W 5.60 3.15 11.56", "W 0.46 4.00 11.64", "W 2.92 4.94 12.26", "W -2.31 5.83 12.37", "W 0.16 6.79 12.67", "W 2.73 7.63 12.72", "W 1.53 0.04 12.78", "W -0.42 4.31 13.89", "W 4.67 3.36 13.94", "W 2.10 2.52 14.00", "W -0.37 1.56 14.29", "W 4.86 0.67 14.41", "W -1.48 8.26 15.02", "W 3.66 7.42 15.11", "W 1.05 6.54 15.24", "W -1.66 5.67 15.62", "W 3.50 4.79 15.77", "W 0.96 3.91 16.08", "W 6.10 2.99 16.28", "W 3.54 2.12 16.50", "W 0.96 1.27 16.75", "W 6.14 0.37 16.95", "W -0.28 8.02 17.26", "W -2.92 7.13 17.50", "W 2.26 6.25 17.71", "W -0.33 5.36 17.97", "W 4.84 4.48 18.20", "W 2.26 3.60 18.44", "W -0.34 2.72 18.67", "W 4.84 1.84 18.92", "W 2.26 0.96 19.17", "W 7.44 0.08 19.39", "W 0.98 7.73 19.64", "W -1.61 6.84 19.88", "W 3.55 5.96 20.12", "W 0.96 5.07 20.36", "W -1.62 4.19 20.60", "W 3.56 3.31 20.83", "W 0.98 2.43 21.08", "W 6.16 1.55 21.32", "W 3.56 0.66 21.56", "W -2.90 8.32 21.80", "W 2.27 7.43 22.03", "W -0.32 6.55 22.29", "W 4.86 5.67 22.50", "W 2.22 4.78 22.74", "W -0.32 3.89 23.05", "W 4.87 3.00 23.25", "W 2.29 2.14 23.50", "W -0.28 1.27 23.72", "W 4.86 0.35 23.92", "W -1.56 8.01 24.23", "W 3.60 7.13 24.38", "W 0.89 6.26 24.75", "W -1.72 5.38 24.89", "W 3.42 4.54 24.98", "W 0.96 3.59 25.59", "W 6.19 2.71 25.71", "W 3.72 1.74 26.00", "W 1.15 0.91 26.05", "W 2.36 8.49 26.11"]}, "run_times": ["search for the boundary's low forms, on the learned potential NEP89 (in LAMMPS) and the learned potential PET-MAD, 4 runs: 422 to 1,473 s each on 16 vCPUs (AMD EPYC).", "r²SCAN relaxation of the bulk, in our DFT code (1 atoms): 18 s on 16 vCPUs (AMD EPYC).", "r²SCAN relaxation of one form of the boundary, with single points of it and of the perfect crystal, in our DFT code, 3 runs (104 to 112 atoms): 953 to 1,311 s each on 16 vCPUs (AMD EPYC 9755, Intel Xeon, Intel Xeon 6975P-C).", "r²SCAN relaxation of one form of the boundary, with single points of it and of the perfect crystal, in our DFT code (210 atoms): 2,689 s on 32 vCPUs (Intel Xeon).", "r²SCAN single points of the bicrystal and the perfect crystal, in our DFT code, 3 runs (104 to 112 atoms): 1,585 to 2,232 s each on 32 vCPUs (AMD EPYC 9755, Intel Xeon).", "search for the weakest cut, on the learned potential PET-MAD (108 atoms): 59 s on 16 vCPUs (Intel Xeon).", "r²SCAN relaxation and single point of the cleaved cell, in our DFT code, 2 runs (108 atoms): 2,464 to 2,502 s each on 32 vCPUs (AMD EPYC 9755, Intel Xeon).", "PBEsol relaxation of the bulk, in our DFT code (1 atoms): 13 s on 16 vCPUs (AMD EPYC).", "PBEsol single points of the bicrystal and the perfect crystal, in our DFT code, in which at least one calculation stopped for want of memory: 674 s on 16 vCPUs (AMD EPYC).", "PBEsol single points of the bicrystal and the perfect crystal, in our DFT code (108 atoms): 1,161 s on 32 vCPUs (Intel Xeon).", "PBEsol single point of the cleaved cell, in our DFT code (108 atoms): 950 s on 32 vCPUs (Intel Xeon).", "RPBE relaxation of the bulk, in our DFT code (1 atoms): 14 s on 16 vCPUs (AMD EPYC).", "RPBE single points of the bicrystal and the perfect crystal, in our DFT code, in which at least one calculation stopped for want of memory: 922 s on 16 vCPUs (Intel Xeon).", "RPBE single points of the bicrystal and the perfect crystal, in our DFT code (108 atoms): 1,397 s on 32 vCPUs (AMD EPYC 9755).", "RPBE single point of the cleaved cell, in our DFT code (108 atoms): 1,183 s on 32 vCPUs (Intel Xeon).", "search for the perfect crystal's weakest flat cut, on the learned potential PET-MAD (59 atoms): 27 s on 8 vCPUs (AMD EPYC).", "r²SCAN relaxation and single point of the cleaved cell, in our DFT code (59 atoms): 891 s on 16 vCPUs (Intel Xeon)."]}